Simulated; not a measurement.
{"formula": "MgAu3Sn", "space_group": "Pmmn", "property": "optical response and colour of a metal", "method": {"name": "r²SCAN", "program": "dft", "known_error": "In our tests on 21 metals, its reflectance near 633 nm missed the measured one by 4 percentage points in the median, but by 19 to 28 in copper, TiN and AuAl₂, and in an earlier test by 38 in VN."}, "notes": ["The spectrum is that of independent particles, without local fields or spin–orbit coupling. The free electrons' damping isn't calculated, but taken as 0.1 eV. The transitions between bands are smeared by 0.1 eV, and their lifetimes, which would smooth peaks and dips, are left out.", "A reflectance is a flat surface's at normal incidence, and the colour is that of its mirror reflection in daylight. They and ε are means over polarisations. The film is free-standing and has that mean ε, and the sunlight is AM1.5G. The sphere is far smaller than the wavelength, and a value for a range is a mean over photon energy.", "r²SCAN puts the filled d bands of Au too high, so any transitions from them begin too low, in a true metal by some tenths of an eV.", "The lowest plasmon is taken as the first energy at which ε₁ rises through zero with an ε₂ under 2, or under 5 if that zero is sharp. The strongest peak of energy loss can lie far higher. Over 8 eV ε₁ often grazes zero, so the plasmon can be many eV wide, and another zero could have counted. Its energy hasn't been tested against measurement."], "structure": {"origin_choice": 2, "cell": {"a": 4.342, "b": 5.711, "c": 8.056}, "sites": [["Mg", "2a", 0.25, 0.25, 0.0598], ["Au", "2b", 0.25, 0.75, 0.1417], ["Au", "4e", 0.25, 0.5099, 0.7399], ["Sn", "2a", 0.25, 0.25, 0.4375]], "relaxed_in": "r²SCAN", "starting_structure": "a calculated one from the Alexandria database"}, "values": {"unscreened_plasma_energy_of_free_electrons_eV": 5.88, "least_unscreened_plasma_energy_over_polarisations_eV": 5.33, "polarisation_of_plasmon_and_onset": "along a", "lowest_plasmon_eV": 11.12, "interband_onset_eV": null, "reflectance_percent": {"450 nm": 70, "550 nm": 77, "633 nm": 79, "650 nm": 79}, "permittivity_at_633_nm": {"ε1": -23, "ε2": 17}, "interband_ε2": {"0.5 eV": 92, "0.75 eV": 86, "1 eV": 63, "1.25 eV": 51, "1.5 eV": 31, "2 eV": 15, "3 eV": 7.7, "5 eV": 4.6}, "plasmonic_quality_−ε1/ε2_at_633_nm": 1.3, "colour_CIELAB": {"L*": 90, "a*": 0, "b*": 5, "C*": 5}, "sunlight_absorbed_by_an_opaque_piece_percent": 23, "daylight_through_a_10_nm_film_percent": 25, "width_of_hyperbolic_range_eV": 0.0, "absorption_of_a_small_sphere_in_water_um2_per_um3": {"400 to 700 nm": 15, "700 to 1350 nm": 2.3}, "mean_interband_ε2_from_800_to_2500_nm": 64}, "ground_state": {"method": "r²SCAN", "program": "dft", "energy_above_hull_meV_per_atom": 67, "magnetic_order": "none"}, "notes_on_the_results": {"notes": ["The free electrons' plasma energy is 5.88 eV (6.6 along a, 5.6 along b and 5.3 along c). The plasmon is given for light polarised along a, where the crystal conducts best. With the transitions between bands, the lowest plasmon lies at 11.12 eV, where that polarisation's ε₁ rises through zero and ε₂, with the free electrons' part, is 1.7.", "For light polarised along a, the ε₂ of the transitions between bands is already over 1 at 0.3 eV, the lowest energy that is looked at, so no onset is given. A clear window, in which it stays under 1 just above the plasmon, is looked for only where the plasmon lies under 5 eV.", "At 633 nm, depending on the polarisation, it reflects 82% along a, 76% along b and 80% along c, a contrast of 6 points.", "The absorption of a small sphere of it in water has no strong, clear peak between 0.5 and 5 eV, but rises to 108 μm² per μm³ by 5 eV. The sphere's plasmon needs ε₁ near −3.5 and a small ε₂."]}, "run_times": {"this_property": ["r²SCAN single point with independent-particle optics (10 atoms, 320 k-points, 160-point k-mesh for the optics, 142 bands, k·p interpolation between the k-points): 2.2 min on 4 vCPUs (Intel Xeon)."]}}